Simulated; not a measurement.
{"formula": "Ni2B", "space_group": "I4/mcm", "property": "barrier to an atom's migration", "of": {"atom": "Ni", "mechanism": "interstitial", "path": "the easiest"}, "method": {"name": "a search for hops in the learned potential PET-MAD, which gave no path to be calculated in r²SCAN", "program": "UPET 0.3.1 and ASE 3.30", "known_error": "For self-interstitials in our tests, plain r²SCAN was within 0.06 eV of the measured barrier in four pure metals, and 0.8 eV above it in platinum."}, "notes": ["The search ran in the learned potential PET-MAD, in a supercell of 48 atoms that repeats every 8.1 Å, with the crystal's lattice held. The interstitial and its saddles were then relaxed again in a cell of 288 atoms (13.9 Å), whose energies are given.", "Within one search, any second potential only recalculates the energies, with no atom moved, and its figures aren't given here."], "caution": "The crystal's structure or ground state is in some doubt; see the notes after the results.", "values": {"barrier_eV": null}, "structure": {"cell": {"a": 4.927, "c": 4.215}, "sites": [["Ni", "8h", 0.169, 0.669, 0], ["B", "4a", 0, 0, 0.25]], "relaxed_in": "r²SCAN", "starting_structure": "a measured one from the Crystallography Open Database"}, "ground_state": {"method": "r²SCAN", "program": "dft", "energy_above_hull_meV_per_atom": 0, "magnetic_order": "none"}, "notes_on_the_results": {"notes": ["No barrier is given, since in the learned potential PET-MAD the extra Ni takes a site of B and pushes that atom out, which would then move on in its place.", "The interstitial can rest in several forms. Form A is at (0.50, 0.50, 0.25), with 3 B at 1.99 to 2.12 Å and 8 Ni at 2.26 to 2.32 Å (1 atom of B has moved 2.1 Å). Form B, which is 0.90 eV higher, is a pair of Ni atoms 2.02 Å apart that share one Ni site. Form C, which is 2.37 eV higher, is at (0.00, 0.50, 0.25), with 4 Ni at 2.05 Å and 4 B at 2.39 Å.", "Energies are counted from the interstitial's lowest form. The interstitial's lowest hops are one from form B to form B, in which 3 atoms move together, by 1.26, 1.01 and 1.01 Å, with its saddle at 1.17 eV; one from form B to form C, in which 2 atoms move together, by 1.91 and 1.01 Å, at 2.40 eV. Of 7 candidate hops, 2 were followed to a saddle.", "As the potential relaxes them, without DFT, the hops that it followed to a saddle cross the crystal in the ab plane at 1.17 eV, which fails a check and may be far off. That figure doesn't count as a value. Halfway along, and roughly relaxed by the potential in the smaller cell, one hop whose saddle wasn't reached lies at 1.07 eV. The search broke down there, so that is no result. Its band had its highest image at 42.22 eV when given up, which is no result either. Every barrier, place, length and energy here, but the perfect crystal's, comes from structures that the learned potential relaxed and DFT didn't.", "The remaining notes are on the crystal's structure and ground state.", "Learned potentials relaxed some other structures of this formula and put them higher, and DFT didn't calculate them, so one may still be lower."]}, "run_times": {"this_property": ["The learned potential PET-MAD, relaxations and nudged elastic bands for an interstitial's hops, then single points of the smaller cell in PET-OMat (49 atoms, at least 2 paths, minima and saddles relaxed again with 289 atoms): 36 min on 16 vCPUs (AMD EPYC)."]}}